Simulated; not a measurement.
{"step": "Al(Me-amd)(C2H5)* → Al(Me-amd)* + C2H5*", "abbreviations": {"Me-amd": "N,N'-dimethylacetamidinate, C4H9N2"}, "face": "Al₃Sc(111)", "about": "Part of a network of reactions for the thermal atomic layer deposition of Al3Sc on itself. The slab was cut from the crystal at rev-vdW-DF2's lattice (a = 4.094 Å), and is 7.3 Å thick, with its lowest 50% of atoms held and Al and Sc outermost. In rev-vdW-DF2 it had the lowest surface energy of 9 endings of 5 low-index faces that aren't polar, each in its smallest cell, at chemical potentials midway between those of the film's equilibria with its two neighbouring solids. In rev-vdW-DF2's tests of this slab with Cl, CO and an adatom, a finer k-mesh than the energies' moved an energy of adsorption by up to 0.03 eV (2.3%), a wider cell (where the site was the same) by 0.04 eV (2.8%), and more held layers by 0.11 eV (7.6%), where the percentages are of those energies' mean size.", "method": "Plane-wave PAW DFT in our DFT code. rev-vdW-DF2 made the structures and vibrations, from starts that learned potentials proposed, and r²SCAN+rVV10, optB88-vdW and RPBE are single points on those structures. optB88-vdW is close kin to rev-vdW-DF2, so their agreement shows little, and RPBE has no dispersion, so it binds large fragments too weakly. A star marks what is adsorbed. Each fragment is alone in its cell on a clean face, where a film that grows is crowded and rough. Energies are electronic, with no zero-point energy unless they say so. The slab is Al48Sc16, with its lowest 32 atoms held, in a cell of 1.16 nm² by 27.5 Å, with a dipole correction. Its k-mesh is 2×2 shifted for structures and 3×3 shifted for energies, which are extrapolated from a Gaussian smearing of 0.2 eV. Each energy had a search for lower electronic states. rev-vdW-DF2's also tested for a magnet, and the other methods have spin only where it found one. Wavenumbers are with the slab held still, so by the reduced mass the stretch of a bond to one of its atoms is too low, by up to about half where that atom is much the lighter. Reactants and products are each at their lowest found, and apart, from runs that aren't among those timed here. Atoms count as bonded within 1.22 times the sum of their covalent radii plus 0.1 Å, and hollows of different stacking aren't told apart.", "search": "The learned potential PET-MAD began 18 scans and 40 guesses with the bonds half made, and refined the lowest, which it also tried at 24 other places. Another learned potential climbed from 32 copies of the lowest tops. DFT tried 4 of the lowest paths, and a lower one may exist. Moves between sites and conformers are taken to be faster than the step. One calculator jumped between all these structures, which is the likely cause of any warning on its trajectory's energy.", "known_errors": ["Against 15 barriers of small molecules on Ru, Rh, Ir and NiAl, derived from measurements (three are those of functionals that match molecular beams, one of them RPBE), the mean absolute error was 0.41 eV (46% of the mean size) in rev-vdW-DF2, 0.50 (55%) in r²SCAN+rVV10, 0.35 (39%) in optB88-vdW and 0.16 (18%) in RPBE. On average rev-vdW-DF2 put the 7 from the gas 0.56 eV (77%) too low, the 5 splittings on the surface 0.29 eV (31%) too low and the 3 recombinations 0.28 eV (22%) too high. In rev-vdW-DF2, 29 differences between them of over 0.2 eV (0.87 on average) were 58% off, and 86% had the right sign. So rev-vdW-DF2 missed our pass mark (0.2 eV and 25%, with differences under 50% off and 85% right in sign). RPBE met it. Trends between faces are barely tested. No measured case had a halogen, a precursor or a large ligand, or was on Mo or a silicide.", "In all 26 whole reactions that were checked against tabulated enthalpies (of metal halides, carbonyls and RuO₄), all four methods put the way from the gaseous precursor to the film too far uphill, by a mean 1.6 to 1.9 eV a molecule (47% to 57% of the mean size). Their spread doesn't show this error, and how it's shared among the steps is unknown.", "A random 162 steps were searched again on PET-MAD alone, about three times as hard and from another seed. In rev-vdW-DF2 its top was over 0.1 eV lower (about 14% of a typical barrier) in 24, and that much higher in 11. Only 10 of the lower ones were converged saddles that lead to the products, and those were at most 0.5 eV lower.", "As a test of the program alone, VASP made r²SCAN+rVV10 single points on the same structures for 1099 steps of smaller fragments without spin. Its barriers differed from our DFT code's by a mean 0.004 eV (0.6% of their mean size), and by at most 0.03."], "outcome": "The top is a saddle that was converged on DFT's forces, with a negative curvature along its mode. DFT relaxations from its two sides gave the structures before and after it. Those could stop at 0.05 eV/Å, so either may be a shelf and no true minimum.", "top_above_the_reactants_eV": {"rev-vdW-DF2": 1.11, "r²SCAN+rVV10": 1.05, "optB88-vdW": 1.18, "RPBE": 1.01, "range": "0.17 eV, 16% of their mean size (0.13 eV without RPBE)"}, "reaction_energy_eV": {"rev-vdW-DF2": 0.34, "r²SCAN+rVV10": 0.17, "optB88-vdW": 0.4, "RPBE": 0.33, "range": "0.23 eV, 74% of their mean size (0.23 eV without RPBE)", "signs": "agree"}, "rates": {"about": "By transition-state theory, at kT/h over the highest in free energy of the top and the two sides, with no tunnelling, diffusion or count of equivalent paths. Where two fragments meet, a constant is per site, and is to be multiplied by both coverages. The adsorbate's atoms vibrate harmonically on a rigid slab, with imaginary modes and those under 50 cm⁻¹ raised to that, which understates the entropy of what is loosely bound.", "°C": [200, 300, 400], "forward": {"rev-vdW-DF2_zero_point_change_to_the_top_eV": -0.04, "rev-vdW-DF2_prefactor_over_the_top_at_300_°C_per_s": "7.1e+12", "log10_rate_constant_per_s": {"rev-vdW-DF2": [1.4, 3.5, 4.9], "r²SCAN+rVV10": [2.1, 4.0, 5.3], "optB88-vdW": [0.7, 2.8, 4.3], "RPBE": [2.5, 4.3, 5.6], "range": [1.8, 1.5, 1.3], "range_without_RPBE": [1.4, 1.2, 1.0]}}, "backward": {"rev-vdW-DF2_zero_point_change_to_the_top_eV": -0.05, "rev-vdW-DF2_prefactor_over_the_top_at_300_°C_per_s": "1.1e+14", "log10_rate_constant_per_s": {"rev-vdW-DF2": [6.4, 7.8, 8.8], "r²SCAN+rVV10": [5.2, 6.8, 7.9], "optB88-vdW": [6.2, 7.6, 8.7], "RPBE": [7.4, 8.6, 9.5], "range": [2.2, 1.8, 1.6], "range_without_RPBE": [1.2, 1.0, 0.9]}}}, "in_rev-vdW-DF2": {"apart": {"Al(Me-amd)(C2H5)*": "Al to 2 Al and 1 Sc; N to 1 Sc", "Al(Me-amd)*": "Al to 3 Al and 1 Sc; N to 1 Sc", "C2H5*": "C to 1 Al and 1 Sc; C to 1 Sc"}, "along_the_path": {"before": {"eV_against_the_top_on_the_structures_mesh": -1.07, "parting_Al1–C2_Å": 1.99, "bonded": "Al to 2 Al and 1 Sc; N to 1 Sc"}, "top": {"eV_against_the_top_on_the_structures_mesh": 0.0, "parting_Al1–C2_Å": 2.56, "bonded": "Al to 3 Al and 1 Sc; C to 1 Al; C to 1 Sc"}, "after": {"eV_against_the_top_on_the_structures_mesh": -0.37, "parting_Al1–C2_Å": 3.97, "bonded": "Al to 2 Al and 1 Sc; C to 1 Al and 1 Sc; C to 1 Sc; H to 1 Sc"}}, "at_the_top": {"bonds_to_the_slab_Å": {"Al1–Al(s)": [2.57, 2.62, 2.83], "Al1–Sc(s)": [3.42], "C2–Al(s)": [2.2], "C5–Sc(s)": [2.65]}, "own_bonds_Å": {"C2–C5": 1.53, "Al1–N13": 1.94, "C9–N13": 1.44, "Al1–C14": 2.38, "N13–C14": 1.34, "C14–C15": 1.49, "Al1–N19": 1.96, "C14–N19": 1.34, "N19–C20": 1.44}, "bader_charge_e": -0.49, "bader_charges_e": {"Al1": 1.21, "C2": -0.7, "C5": -0.07, "C9": 0.36, "N13": -1.36, "C14": 0.98, "C15": 0.02, "N19": -1.36, "C20": 0.36}, "work_function_eV": {"clean": 4.43, "with_it": 2.93}, "d_band_centre_of_the_bonded_atoms_when_clean_eV": 1.95, "largest_move_of_a_slab_atom_Å": 0.27, "wavenumbers_cm-1": "123i 26 39 54 58 84 92 103 114 123 128 151 173 196 220 244 253 265 277 307 323 475 524 559 571 580 793 864 927 932 972 1010 1060 1085 1104 1121 1123 1135 1166 1246 1326 1347 1382 1393 1400 1421 1423 1435 1440 1442 1444 1449 1466 1496 1511 2759 2830 2867 2889 2892 2892 2937 2941 2953 2960 2982 2983 3005 3055", "structure_Å": "Al1 0.00 0.00 1.84; C2 -1.69 -1.89 2.15; H3 -1.53 -1.13 2.94; H4 -2.78 -2.08 2.24; C5 -0.92 -3.16 2.52; H6 -0.85 -3.34 3.60; H7 -1.40 -4.07 2.11; H8 0.15 -3.13 2.17; C9 2.13 -1.31 3.86; H10 2.51 -1.88 2.99; H11 1.83 -2.05 4.63; H12 2.97 -0.72 4.25; N13 1.02 -0.50 3.42; C14 0.42 0.46 4.14; C15 0.80 0.89 5.52; H16 1.07 1.96 5.51; H17 -0.06 0.78 6.19; H18 1.64 0.31 5.91; N19 -0.56 1.01 3.42; C20 -1.32 2.17 3.83; H21 -2.00 2.46 3.01; H22 -1.94 1.97 4.72; H23 -0.68 3.05 4.04; Sc(s) 2.39 1.38 -0.19; Al(s) -0.54 1.50 -0.17; Al(s) 1.12 -1.22 -0.19; Al(s) -1.97 -1.09 0.13; Sc(s) -0.50 -3.61 -0.06"}}, "run_times": ["a search for a fragment's poses with the learned potential PET-MAD (87 atoms): 865 s on 16 vCPUs (AMD EPYC).", "a search for a step's saddles with the learned potential PET-MAD (87 atoms): 2,272 s on 16 vCPUs (AMD EPYC).", "rev-vdW-DF2 search for a saddle and its ends in our DFT code, with the learned potential PET-MAD choosing the steps, 2 runs (87 atoms): 432 to 977 s each on 16 vCPUs (AMD EPYC).", "rev-vdW-DF2 relaxation of a slab in our DFT code (64 atoms): 17 s on 16 vCPUs (AMD EPYC).", "rev-vdW-DF2 single point on a slab in our DFT code, with a search for lower electronic states, 3 runs (64 to 87 atoms): 16 to 173 s each on 16 vCPUs (AMD EPYC).", "r²SCAN+rVV10 single point on a slab in our DFT code, with a search for lower electronic states, 2 runs (64 to 87 atoms): 87 to 91 s each on 16 vCPUs (AMD EPYC).", "optB88-vdW single point on a slab in our DFT code, with a search for lower electronic states, 2 runs (64 to 87 atoms): 23 to 44 s each on 16 vCPUs (AMD EPYC).", "RPBE single point on a slab in our DFT code, with a search for lower electronic states, 2 runs (64 to 87 atoms): 19 to 34 s each on 16 vCPUs (AMD EPYC).", "searches for saddles and their ends with a learned potential, and not DFT (87 atoms): 44 s on one shared H100.", "rev-vdW-DF2 force constants of an adsorbate by finite differences in our DFT code, 4 runs (87 atoms): 290 to 523 s each on 16 vCPUs (AMD EPYC)."]}